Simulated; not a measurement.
{"formula": "Cu3O2(AsF6)", "space_group": "C2/m", "property": "surface energy and work function", "of": {"face": "(1 1 0)", "terminations": ["half a plane of F, with O at 0.18 Å, 2 Cu at 1.05 Å, O at 1.92 Å, F at 2.10 Å and F at 3.16 Å beneath it as cut", "half a plane of F, with 2 F at 1.10 Å beneath it as cut"]}, "method": {"name": "r²SCAN+rVV10 on a slab", "program": "dft", "known_error": "In our r²SCAN tests on four faces of Fe and Ni, work functions were 0.25 to 1.0 eV too low, and Fe's mean surface energy matched measurement; other magnets' are untested."}, "notes": ["The slab was started in the crystal's magnetic order, and no other was tried at the face.", "The surface stress is rough: in our test on one face of a metal, it went from 0.8 to 1.9 N/m with the mesh and the thickness.", "Layers, chains or molecules can stay where the learned potential left them, with forces under the limit, so the outer atoms' moves are unsure.", "The moments are sizes, for each element's outermost atoms, however deep those lie. Each is within a sphere whose radius is about 0.4 of its atom's shortest bond, so a change in that bond at the face changes the value by that alone.", "The cut leaves half of one plane on each side, and a face that ends in a whole plane can have very different values.", "The cut breaks 3.2 Cu–O (1.79 Å) and 1.6 As–F (1.74 Å) bonds per nm², besides 4.8 Cu–F (2.50 to 2.55 Å) contacts, for the two new faces together.", "The slab's two sides differ, so its energy and stress are their means, and any pair of numbers is in the order of the terminations.", "The slab is bare and stoichiometric. A learned potential (PET-OMat) chose its cut and starting positions, from which r²SCAN+rVV10 relaxed it, with its middle held. A reconstruction may have been missed, and no other thickness was tried.", "The remaining notes are on the crystal's structure and ground state.", "r²SCAN binds monovalent Cu in oxides too weakly against divalent Cu and the metal, by about 0.1 eV for each Cu atom in our test against measurement. So it makes Cu₂O unstable against CuO and Cu, though the real one is stable.", "Without a U, r²SCAN+rVV10 can turn an insulating oxide or halide with moments into a metal.", "r²SCAN+rVV10 can give a metal moments that are too large, or that the real one lacks, and can choose the wrong order."], "caution": "Some of these results are doubtful; see the notes after them.", "values": {"mean_surface_energy_J_per_m2": 0.53, "work_function_eV": [6.22, 6.24], "mean_tensile_surface_stress_averaged_over_directions_N_per_m": 0.0, "outer_atoms_move_out_from_slab_middle_A": [{"F": 0.05}, {"F": -0.38}], "moment_within_spheres_of_topmost_atoms_μB": [{"Cu": 0.56}, {"Cu": {"least": 0.31, "greatest": 0.62}}], "their_moment_within_spheres_in_the_crystal_μB": [{"Cu": 0.42}, {"Cu": 0.44}]}, "structure": {"cell": {"a": 10.561, "b": 6.107, "c": 5.088, "beta": 91.48}, "sites": [["Cu", "2a", 0, 0, 0], ["Cu", "4e", 0.25, 0.25, 0], ["As", "2d", 0, 0.5, 0.5], ["O", "4i", 0.1642, 0, 0.9465], ["F", "4i", 0.4138, 0, 0.1999], ["F", "8j", 0.1001, 0.2985, 0.3813]], "relaxed_in": "r²SCAN+rVV10", "starting_structure": "a calculated one from the Alexandria database", "slab": {"atoms": 72, "thickness_A": 15.9, "surface_cell": {"a": 5.09, "b": 12.2, "gamma": 91.3}}}, "ground_state": {"method": "r²SCAN+rVV10", "program": "dft", "energy_above_hull_meV_per_atom": 166, "magnetic_order": "ferromagnetic", "kind_of_order_is_decided_in_this_method": false}, "notes_on_the_results": {"notes": ["Relaxing forms new Cu–F bonds of 1.81 Å in place of severed ones.", "It moves Cu atoms by up to 2.6 Å, so the values are of a face that has rearranged, and may no longer end as it was cut.", "Another cut of this face gives 0.55 J/m², as the mean of its two sides.", "The remaining notes are on the crystal's structure and ground state.", "The magnetic order is undecided, since the lowest states are too close to rank with confidence."]}, "run_times": {"this_property": ["The learned potential PET-OMat, first guess at the structure, which DFT may not use (12 atoms): 9 s on 4 vCPUs (AMD EPYC).", "The learned potential PET-OMat, screening and relaxations of candidate slabs, 3 runs (at most 96 atoms): from 4.0 min (1 face) to 12 min (13 faces) on 16 vCPUs (AMD EPYC), summing to 20 min.", "r²SCAN+rVV10 relaxation in a fixed cell, 4 runs (spin-polarised, cell with vacuum): from 64 s (36 atoms, 36 k-points, 7 steps) to 30 min (72 atoms, 24 k-points, 17 steps) on 16 vCPUs, summing to 49 min.", "r²SCAN+rVV10 single point, 8 runs (spin-polarised): from 59 s (12 atoms, 1,053 k-points) to 13 min (72 atoms, 55 k-points, cell with vacuum) on 16 vCPUs (Intel Xeon), summing to 34 min.", "Together these used 27 vCPU-hours.", "These runs were for 4 cuts of its faces together."]}}